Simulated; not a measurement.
{"formula": "MnBr2·2H2O", "space_group": "C2/m", "property": "infrared spectrum", "method": {"name": "r²SCAN+U+rVV10 (U = 1.7 eV on Mn), from the harmonic vibrations at Γ and the Born charges, with those charges from Berry phases, and with the electronic permittivity in HSE06", "program": "dft", "known_error": "In our tests of r²SCAN on 200 measured infrared and Raman lines of 41 crystals, half of the frequencies were within 1.6% and nine in ten within 7%, soft ones worst, but no intensity was compared with a measurement; none of those tests was on a magnet."}, "notes": ["By symmetry, the optical modes are 6Ag + 6Bg, seen in Raman spectra alone; and 5Au + 7Bu, seen in infrared spectra alone.", "Only a few kinds of bond are examined in naming a mode's motion, so it may also stretch others.", "The lines are at their harmonic, transverse frequencies, and a negative one is imaginary. Stability away from Γ wasn't calculated. Intensities are areas, averaged over directions and for a mole of the formula as it's written. A relative one has the largest as 100, and is null where symmetry forbids the line. Brackets give the direction of the field that is absorbed. Only the main shares of the kinetic energy are given.", "Harmonic stretches of bonds to H lie several per cent above the real ones.", "The remaining notes are on the crystal's structure and ground state.", "In our tests on oxides of divalent Mn or Ni, the gap in r²SCAN with a U was mostly too narrow, by up to 1.8 eV.", "r²SCAN+U+rVV10 can choose the wrong magnetic order, or give one to a crystal that really has none."], "caution": "Some of these results are doubtful; see the notes after them.", "structure": {"cell": {"a": 7.644, "b": 8.841, "c": 3.861, "beta": 97.43}, "sites": [["Mn", "2a", 0, 0, 0], ["O", "4g", 0, 0.2399, 0], ["H", "8j", 0.0784, 0.3053, 0.1524], ["Br", "4i", 0.2505, 0, 0.5514]], "relaxed_in": "r²SCAN+U+rVV10 (U = 1.7 eV on Mn)", "starting_structure": "a calculated one from the Materials Project"}, "values": {"infrared_active_lines": 12, "strongest_line_cm-1": 3597, "its_intensity_km_per_mol": 3309, "total_intensity_km_per_mol": 6947, "highest_polar_longitudinal_frequency_cm-1": 3653, "lines": [{"frequency_cm-1": -8, "symmetry": "Bg", "relative_intensity": null, "raman_active": true, "kinetic_energy": "Br 67%, O 31%"}, {"frequency_cm-1": 88, "symmetry": "Ag", "relative_intensity": null, "raman_active": true, "kinetic_energy": "Br 100%"}, {"frequency_cm-1": 103, "symmetry": "Bu (⊥ b)", "relative_intensity": 5, "raman_active": false, "kinetic_energy": "O 61%, Mn 38%", "motion": "shifts H₂O groups"}, {"frequency_cm-1": 114, "symmetry": "Bg", "relative_intensity": null, "raman_active": true, "kinetic_energy": "O 80%, Br 16%", "motion": "shifts H₂O groups"}, {"frequency_cm-1": 125, "symmetry": "Au (∥ b)", "relative_intensity": 2, "raman_active": false, "kinetic_energy": "Mn 49%, Br 36%"}, {"frequency_cm-1": 128, "symmetry": "Ag", "relative_intensity": null, "raman_active": true, "kinetic_energy": "Br 98%"}, {"frequency_cm-1": 136, "symmetry": "Bu (⊥ b)", "relative_intensity": 1, "raman_active": false, "kinetic_energy": "Mn 36%, Br 32%, O 31%"}, {"frequency_cm-1": 162, "symmetry": "Bu (⊥ b)", "relative_intensity": 4, "raman_active": false, "kinetic_energy": "Mn 60%, O 20%"}, {"frequency_cm-1": 165, "symmetry": "Bg", "relative_intensity": null, "raman_active": true, "kinetic_energy": "O 69%, Br 16%, H 15%", "motion": "shifts H₂O groups"}, {"frequency_cm-1": 180, "symmetry": "Bu (⊥ b)", "relative_intensity": 4, "raman_active": false, "kinetic_energy": "O 44%, Br 33%, Mn 16%"}, {"frequency_cm-1": 303, "symmetry": "Bu (⊥ b)", "relative_intensity": 16, "raman_active": false, "kinetic_energy": "H 94%", "motion": "turns H₂O groups"}, {"frequency_cm-1": 340, "symmetry": "Bg", "relative_intensity": null, "raman_active": true, "kinetic_energy": "H 96%", "motion": "turns H₂O groups"}, {"frequency_cm-1": 350, "symmetry": "Ag", "relative_intensity": null, "raman_active": true, "kinetic_energy": "O 87%", "motion": "shifts H₂O groups"}, {"frequency_cm-1": 382, "symmetry": "Au (∥ b)", "relative_intensity": 1, "raman_active": false, "kinetic_energy": "O 45%, H 34%, Mn 20%", "motion": "stretches Mn–O"}, {"frequency_cm-1": 445, "symmetry": "Au (∥ b)", "relative_intensity": 0, "raman_active": false, "kinetic_energy": "H 74%, O 16%", "motion": "turns H₂O groups"}, {"frequency_cm-1": 485, "symmetry": "Ag", "relative_intensity": null, "raman_active": true, "kinetic_energy": "H 100%", "motion": "turns H₂O groups"}, {"frequency_cm-1": 568, "symmetry": "Bg", "relative_intensity": null, "raman_active": true, "kinetic_energy": "H 91%", "motion": "turns H₂O groups"}, {"frequency_cm-1": 578, "symmetry": "Bu (⊥ b)", "relative_intensity": 3, "raman_active": false, "kinetic_energy": "H 88%", "motion": "turns H₂O groups"}, {"frequency_cm-1": 1603, "symmetry": "Au (∥ b)", "relative_intensity": 11, "raman_active": false, "kinetic_energy": "H 92%", "motion": "bends H₂O groups"}, {"frequency_cm-1": 1624, "symmetry": "Ag", "relative_intensity": null, "raman_active": true, "kinetic_energy": "H 93%", "motion": "bends H₂O groups"}, {"frequency_cm-1": 3525, "symmetry": "Au (∥ b)", "relative_intensity": 63, "raman_active": false, "kinetic_energy": "H 96%", "motion": "stretches O–H symmetrically"}, {"frequency_cm-1": 3529, "symmetry": "Ag", "relative_intensity": null, "raman_active": true, "kinetic_energy": "H 96%", "motion": "stretches O–H symmetrically"}, {"frequency_cm-1": 3578, "symmetry": "Bg", "relative_intensity": null, "raman_active": true, "kinetic_energy": "H 92%", "motion": "stretches O–H antisymmetrically"}, {"frequency_cm-1": 3597, "symmetry": "Bu (⊥ b)", "relative_intensity": 100, "raman_active": false, "kinetic_energy": "H 92%", "motion": "stretches O–H antisymmetrically"}]}, "ground_state": {"method": "r²SCAN+U+rVV10", "program": "dft", "energy_above_hull_meV_per_atom": 0, "magnetic_order": "antiferromagnetic"}, "notes_on_the_results": {"notes": ["Those differ slightly, which adds to the error of any difference between the runs, and can by itself fail a check.", "The field's k-mesh was a little too coarse. So HSE06's response is corrected by half of the change that PBEsol+U shows from that mesh to a converged one, since HSE06's electronic permittivity changed by about that share in our tests. Uncorrected, the mean electronic permittivity is 2.95. In our tests HSE06's electronic permittivity was 5% below the measured one in MnO, and 7 to 25% below PBEsol+U's in four oxides.", "The Born charges, as means over directions and each element's atoms, are 2.34 for Mn, −1.24 for O, 0.61 for H and −1.14 for Br. A line's dipole needn't follow from the mean Born charges, since their principal values run from −1.50 to −0.86 for O, from 0.29 to 1.14 for H and from −1.50 to −0.79 for Br.", "The lowest vibration at Γ, at 8i cm⁻¹, is too near zero to tell whether the crystal would distort."]}, "run_times": {"this_property": ["r²SCAN+U+rVV10 finite-difference Γ-point phonons with their ground state (36 atoms, 24 k-points, spin-polarised): 6.9 min on 16 vCPUs (Intel Xeon).", "r²SCAN+U+rVV10 single point with Berry-phase polarisation, 31 runs (36 atoms, 48 k-points, spin-polarised): 9 to 47 s each on 16 vCPUs, summing to 15 min.", "HSE06 single point (36 atoms, 9 k-points, spin-polarised): 28 s on 16 vCPUs (Intel Xeon).", "HSE06 DFPT permittivity and Born charges with their ground state (36 atoms, 9 k-points, spin-polarised): 12 min on 32 vCPUs (AMD EPYC).", "PBEsol+U single point (36 atoms, 24 k-points, spin-polarised): 9 s on 16 vCPUs (AMD EPYC).", "PBEsol+U single point (36 atoms, 75 k-points, spin-polarised): 20 s on 16 vCPUs (AMD EPYC).", "PBEsol+U single point with band energies, 3 runs (36 atoms, 75 k-points, spin-polarised): from 10 s (bands at 15 k-points) to 39 s (bands at 38 k-points) on 16 vCPUs, summing to 82 s.", "PBEsol+U DFPT permittivity and Born charges with their ground state (36 atoms, 9 k-points, spin-polarised): 55 s on 16 vCPUs (AMD EPYC).", "PBEsol+U DFPT permittivity and Born charges with their ground state (36 atoms, 24 k-points, further k-points of its own for the field's response, spin-polarised): 35 s on 16 vCPUs (Intel Xeon).", "Together these used 13 vCPU-hours."]}}